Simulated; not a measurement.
{"property": "capture of carriers at a defect's level", "host": "rutile TiO₂", "formula": "TiO2", "space_group": "P4_2/mnm", "defect": "Ir on a site of Ti", "symbol": "Ir_Ti", "level": "(+3/+2)", "series": ["Capture at the levels of Ir_Ti in rutile TiO₂", "Capture at the (+3/+2) level of Ir_Ti in rutile TiO₂, alone and with a neighbouring defect", "Capture at the (+3/+2) level of defects on a site of Ti in rutile TiO₂", "Capture at the (+3/+2) level of Ir on a cation's site, in several hosts"], "method": "Every value is calculated by DFT, and not measured, in our plane-wave PAW DFT code. Each is under its method's name: the screened hybrid HSE06; DD-r²SCAN, which is r²SCAN with a share of 1/ε∞ = 0.143 of unscreened exact exchange; the middle-range hybrid HISS; or plain r²SCAN, whose gap is too narrow. The cell has 144 sites, on r²SCAN's lattice, with one mean-value k-point and smooth cutoffs centred on 510 eV (HSE06 and HISS) and 570 eV (DD-r²SCAN and r²SCAN). Each charge's start came from a search of many sites, shapes and spins in r²SCAN and HSE06. HSE06 relaxed those starts. To find two states that a downhill path joins, one charge's structure is then given the other charge and relaxed. Each method relaxed both states at those spins, and followed each along the line through the minima, with closed shells kept unpolarised. Lower electronic states were searched for at both minima's structures, and not at the other points. The points take a looser SCF tolerance than the default, which moved a test's energy by under 0.2 meV. Where the carrier leaves its orbital on the defect, the difference of the two curves is extended as a straight line. Levels have Kumagai and Oba's correction (Phys. Rev. B 89, 195205), and count from that method's own band edges. The ions beyond the cell are added, as a second vibration that a point charge displaces, to the relaxation energies, Huang–Rhys factors, light, barriers and cross-sections. Cross-sections follow Alkauskas, Yan and Van de Walle (Phys. Rev. B 90, 075202), on each method's anharmonic curves. All take HSE06's electron–phonon coupling with the bands within 26 meV of the edge, uncorrected for the cell's charge, and a point charge's Sommerfeld factor at HSE06's harmonic mean mass. That analysis is by our own code. There is no spin–orbit coupling, dispersion term, vibrational entropy or narrowing of the gap by vibrations.", "lab_check": {"result": "This kind missed most of the marks that were set before it was compared with measurements. Only its levels passed. The figures are HSE06's, mostly for Si, Ge and GaN, and no gate oxide or silicon nitride was checked.", "levels": "Passed in HSE06 and DD-r²SCAN, and missed in the other two. 55 of 57 were found, and missed by 0.13 eV on average (10% of the gap), and by up to 0.67. DD-r²SCAN's missed by 0.13, HISS's by 0.18 and r²SCAN's by 0.28. Differences within a host missed by 0.14 eV, which is 90% of their mean size, though those over 0.2 eV had the right sign in 93% of pairs. The only three in oxides (Ga₂O₃ and ZnO) were all about 0.4 eV too shallow (34 to 71% of their depth). HSE06's gaps of GaN and AlN are 8% too narrow, and the other hybrids' 5 to 16% too wide. Oxides' gaps may be further off.", "relaxation_energies": "Missed. 20 were too large by 0.17 eV on average (53% of the measured mean), as an offset and not a factor, and the other hybrids' were larger still. In GaN about 0.07 eV of that comes from how the measured ones are defined. Changes within a host were good to 28%, and those over 0.1 eV had the right sign in 96% of pairs. Ten phonon energies were 37% too low, largely as they leave out the ions beyond the cell.", "light": "Missed. All 16 energies were too low, by 0.45 eV on average (17%; DD-r²SCAN's missed by 12% and HISS's by 11%) and by up to 1.3 in ZnO, though changes over 0.2 eV within a host all had the right sign. Ten widths in GaN were within 11% on average, but their order was unreliable.", "cross_sections": "Missed badly. 30 of 44 got a value. The 16 that release under three times their relaxation energy were off by a median factor of 10, and by up to 10⁵. The other 14 were off by a median factor of about 6,000, and by up to 10¹⁰ or more, nearly all too low, as were all 7 at attractive centres.", "barriers": "Missed. The cross-sections' own had a value for only 11, which missed by 0.02 eV on average, or as much as their size. Of the 16 classical barriers on the curves, 8 were under 0.1 eV, and the rest were 0.12 to 2.3 eV. So a high barrier or a small cross-section here doesn't show that the real capture is slow."}, "known_error": "A random sample, of 69 levels of 25 defects, was repeated in HSE06 in a cell about twice as large, at one k-point. In gaps over 2 eV the levels moved by 0.3% of the gap on average, the relaxation energies by 1.5% of their mean and the barriers by 5% of theirs. In narrower gaps those were 1.3%, 7% and 27%, the last mostly in a few cases. Cross-sections typically moved under twofold, but at worst by over 10⁵ (in Ge). By the later, fuller set of those repeats, about one in nine distances between the minima, and one in seven Huang–Rhys factors, moved by 10% or more. Searching 26 crossings in all coordinates changed their barriers by about 20% of their mean, and lowered 5 by over 0.1 eV. In a small cell, VASP's HSE06 repeated 172 sums of the two relaxation energies to 0.3% of their mean in the wider gaps, and to 0.5% in the narrower. In one more it ended in another electronic state, and was 55% higher. A barrier that rests on an extended curve is rough. Searching 47 defects again, with three times the random moves, found a state that was over 0.1 eV lower at 5 of their 154 stable charges (3%), all in oxides.", "definitions": "Q is the mass-weighted distance along the straight line from the higher charge's minimum (x = 0) to the lower's (x = 1). A charge's relaxation energy is its energy at the other's structure above its own minimum. Its phonon energy is from the cell's curvature along Q about that minimum, and its Huang–Rhys factor counts the phonons in its relaxation. A barrier on the curves is the least classical energy at which the two states meet, with the carrier at its band's edge. Tunnelling or a crossing off the line can make a real activation energy far lower, and a repulsive centre's field adds to it. Marcus's is (released − λ)²/4λ, for the mean relaxation energy λ, where the two are within twofold. A capture is inverted if it releases more than the final charge's relaxation energy. Light's energies are vertical ones, between the level and that band's edge. They're given where they lie in the gap and both charges keep the carrier on the defect, and don't show that it glows. A width is at half height, for a Gaussian. It takes one vibration along the line for all those in the cell, and so is narrower than they would give wherever soft and stiff ones both take part. A cross-section is for direct capture by many phonons alone, into one final structure, and is the coefficient over √(3kT/m), with the density-of-states mass. It leaves out capture through excited or hydrogen-like states, other vibrations, Auger capture and light, so a real one can be far larger. The carrier is taken to be in its band, though many oxides trap holes by themselves. A host's atom between the sites, with an empty site beside it, has sometimes just swung aside by about 1 Å, with its bonds whole. A small v is a vacancy.", "notes_with_values_in_HSE06_unless_they_name_another_method": ["This host has a very soft polar vibration, so its values depend more than most on the cell and the lattice.", "In this host HSE06 traps a hole with no defect, about 0.23 eV from its band's edge, and an electron about 0.21 eV from its own. So a defect binds one only by as much as its level is deeper than that.", "Some of these results are doubtful; see the notes after them."], "band_gap_eV": {"HSE06": 3.42, "DD-r²SCAN": 3.47, "HISS": 4.16, "r²SCAN": 2.22}, "level_above_valence_band_eV": {"HSE06": 0.41, "DD-r²SCAN": 0.46, "HISS": 0.59, "r²SCAN": 0.11}, "distance_between_the_minima_u½Å": {"HSE06": 1.28, "DD-r²SCAN": 1.08, "HISS": 2.36, "r²SCAN": 0.9}, "longest_move_of_an_atom_Å": {"HSE06": 0.07, "DD-r²SCAN": 0.06, "HISS": 0.15, "r²SCAN": 0.05}, "part_of_each_relaxation_energy_from_ions_beyond_the_cell_eV": 0.26, "states": [{"charge": 3, "net_spin_μB": 2, "structure_in_HSE06": "One Ir lies on a 6-fold site of Ti, with 6 O at 1.86 to 1.91 Å.", "relaxation_is_a_rough_one_from_an_extended_curve_in": "r²SCAN", "relaxation_energy_eV": {"HSE06": 0.61, "DD-r²SCAN": 0.57, "HISS": 0.85, "r²SCAN": 0.49}, "phonon_energy_meV": {"HSE06": 43, "DD-r²SCAN": 48, "HISS": 32, "r²SCAN": 49}, "Huang_Rhys_factor": {"HSE06": 11.0, "DD-r²SCAN": 9.2, "HISS": 21.0, "r²SCAN": 7.5}}, {"charge": 2, "net_spin_μB": 3, "structure_in_HSE06": "One Ir lies on a 6-fold site of Ti, with 6 O at 1.88 to 1.96 Å.", "relaxation_energy_eV": {"HSE06": 0.63, "DD-r²SCAN": 0.6, "HISS": 0.93, "r²SCAN": 0.52}, "phonon_energy_meV": {"HSE06": 44, "DD-r²SCAN": 50, "HISS": 34, "r²SCAN": 52}, "Huang_Rhys_factor": {"HSE06": 11.0, "DD-r²SCAN": 9.6, "HISS": 23.0, "r²SCAN": 7.7}}], "electron_capture": {"reaction": "Ir_Ti(+3) + e⁻ → Ir_Ti(+2)", "centre": "attractive", "energy_released_eV": {"HSE06": 3.01, "DD-r²SCAN": 3.01, "HISS": 3.57, "r²SCAN": 2.11}, "barrier_on_the_curves_eV": {"HISS": "over 2.5"}, "Marcus's_barrier_eV": {"HSE06": 2.31, "DD-r²SCAN": "over 2.5", "HISS": 2.01, "r²SCAN": 1.27}, "emitted_light_eV": {"HSE06": 2.38, "DD-r²SCAN": 2.41, "HISS": 2.64, "r²SCAN": 1.59}, "its_width_at_0_K_eV": {"HSE06": 0.47, "DD-r²SCAN": 0.48, "HISS": 0.49, "r²SCAN": 0.46}, "doubts_on_the_cross_section": "In HSE06 the capture releases over three times its relaxation energy, where one vibration gives far too little, and other routes usually take over. The coupling along the line is very weak, as it is where symmetry forbids it, so other vibrations, or a band just past the edge, may carry the capture. An attractive centre often captures much faster through its hydrogen-like states.", "direct_multiphonon_cross_section_at_300_K_cm²": {"HSE06": "under 1e-24", "DD-r²SCAN": "under 1e-24", "HISS": "under 1e-24", "r²SCAN": "under 1e-24"}, "in_HSE06": {"coupling_eV_per_u½Å": 0.0001, "coupling_taken_at": "Ir_Ti(+2)", "Sommerfeld_factor_at_300_K": 1.5}}, "hole_capture": {"reaction": "Ir_Ti(+2) + h⁺ → Ir_Ti(+3)", "centre": "repulsive", "energy_released_eV": {"HSE06": 0.41, "DD-r²SCAN": 0.46, "HISS": 0.59, "r²SCAN": 0.11}, "barrier_rests_on_an_extended_curve_in": "HISS and r²SCAN", "barrier_on_the_curves_eV": {"HSE06": 0.02, "DD-r²SCAN": 0.01, "HISS": 0.03, "r²SCAN": 0.08}, "Marcus's_barrier_eV": {"HSE06": 0.02, "DD-r²SCAN": 0.01, "HISS": 0.03, "r²SCAN": 0.08}, "absorbed_light_that_frees_the_carrier_eV": {"HSE06": 1.04, "DD-r²SCAN": 1.06, "HISS": 1.52, "r²SCAN": 0.63}, "doubts_on_the_cross_section": "The coupling along the line is very weak, as it is where symmetry forbids it, so other vibrations, or a band just past the edge, may carry the capture.", "direct_multiphonon_cross_section_at_300_K_cm²": {"HSE06": 1.4e-20, "DD-r²SCAN": 1.5e-20, "HISS": 2.5e-20, "r²SCAN": 8.3e-22}, "its_range_among_the_hybrids_in_decades": 0.3, "in_HSE06": {"coupling_eV_per_u½Å": 0.0001, "coupling_taken_at": "Ir_Ti(+3)", "Sommerfeld_factor_at_300_K": 0.63, "coefficient_at_300_K_cm³_per_s": 1e-13, "cross_section_cm²": {"150 K": 1.7e-20, "450 K": 1.2e-20}, "its_activation_energy_near_300_K_eV": -0.01}}, "agreement_between_methods": {"the_level_lies": {"in the gap's lower half": "HSE06, DD-r²SCAN, HISS and r²SCAN"}, "the_lower_barrier_on_the_curves_is": {"the hole's": "HSE06, DD-r²SCAN, HISS and r²SCAN"}, "the_electron's_capture_is": {"inverted": "HSE06, DD-r²SCAN, HISS and r²SCAN"}, "the_hole's_capture_is": {"not inverted": "HSE06, DD-r²SCAN, HISS and r²SCAN"}, "range_of_λ_among_the_hybrids_as_percent_of_its_mean": 43}, "atoms_in_HSE06": {"orbital_that_takes_the_carrier": "By Löwdin's projections at x = 0.5 and one k-point, which can make like atoms differ, it has 31% on O3 (mostly p), 29% on Ir1 (mostly d) and 14% on O6 (mostly p), and 2% on the half of the atoms that is furthest from the defect.", "bonds_and_near_distances_that_change_most_Å_from_+3_to_+2": ["Ti3–O3 2.149 → 2.030", "O3–Ti2 2.149 → 2.030", "O3–Ir1 1.866 → 1.928", "O7–Ti3 1.825 → 1.883", "Ti2–O8 1.825 → 1.883", "Ti1–O6 2.056 → 2.002"], "columns": "atom | place at x = 0, in Å from the defect's middle | move to x = 1, in Å | moments at x = 0 and 1, in μB | Bader charges likewise", "nearest_atoms": ["Ir1 | 0.00 0.00 0.00 | 0.00 0.01 0.00 | 1.04 1.57 | 2.53 2.44", "O1 | 0.86 -0.89 1.39 | 0.00 0.01 0.03 | 0.34 0.28 | -0.98 -1.04", "O2 | 0.86 -0.89 -1.39 | 0.00 0.01 -0.03 | 0.34 0.28 | -0.98 -1.04", "O3 | 1.30 1.34 0.00 | 0.05 0.04 0.00 | -0.27 0.11 | -0.94 -1.11", "O4 | -0.91 0.89 1.41 | 0.00 0.01 0.01 | 0.22 0.22 | -1.05 -1.08", "O5 | -0.91 0.89 -1.42 | 0.00 0.01 -0.01 | 0.22 0.22 | -1.05 -1.08", "O6 | -1.37 -1.33 0.00 | -0.03 -0.03 0.00 | -0.05 0.08 | -1.08 -1.13", "Ti1 | -2.35 -2.27 1.55 | 0.02 0.00 -0.02 | 0.00 0.01 | 2.47 2.47", "Ti2 | 2.36 2.39 -1.54 | -0.04 -0.04 0.05 | 0.00 0.01 | 2.45 2.46", "Ti3 | 2.36 2.39 1.54 | -0.04 -0.04 -0.05 | 0.00 0.01 | 2.45 2.46", "O7 | 3.17 3.20 2.96 | -0.01 -0.01 -0.01 | 0.00 0.00 | -1.20 -1.22", "O8 | 3.17 3.20 -2.96 | -0.01 -0.01 0.01 | 0.00 0.00 | -1.20 -1.22"]}, "curves_in_HSE06": {"columns": "x | Q in u½Å | the cell's energy in eV above its own minimum, of Ir_Ti(+3) | of Ir_Ti(+2). Brackets mark a point that the curve leaves out, as one charge's electrons are changing their state there or before it, and a dash one that wasn't obtained.", "points": ["-2.62 | -3.36 | 2.616 | 4.947", "-1.94 | -2.49 | 1.408 | 3.224", "-1.28 | -1.65 | 0.605 | 1.928", "-0.63 | -0.81 | 0.143 | 0.981", "0.00 | 0.00 | 0.000 | 0.374", "0.25 | 0.32 | 0.022 | 0.212", "0.50 | 0.64 | 0.089 | 0.095", "0.75 | 0.96 | 0.198 | 0.024", "1.00 | 1.28 | 0.350 | 0.000", "1.61 | 2.06 | (0.537) | 0.147", "2.22 | 2.84 | – | 0.616", "2.81 | 3.60 | – | 1.420", "3.40 | 4.35 | – | 2.623"]}, "host_crystal": {"primitive_cell_Å": ["0.0000 0.0000 2.9532", "4.5962 0.0000 0.0000", "0.0000 4.5962 0.0000"], "supercell_matrix": [[3, 0, 2], [-3, 2, 0], [-3, 0, 2]], "nearest_image_Å": 12.8, "means_over_directions_in_r²SCAN": {"optical_permittivity": 7.0, "static_permittivity": 562.0, "mean_longitudinal_optical_phonon_meV": 95}, "masses_of_one_band_and_valley_in_HSE06": {"electron": {"density_of_states": 0.89, "harmonic_mean": 0.84}, "hole": {"density_of_states": 2.6, "harmonic_mean": 2.6}}}, "notes_on_the_results": {"notes_with_values_in_HSE06_unless_they_name_another_method": ["In the search for starts Ir_Ti(+3) had another spin within 0.1 eV, so its spin is undecided.", "In HISS the carrier changes its orbital on the defect between the minima. The curves keep to one orbital, so barriers beyond that change are less sure.", "In r²SCAN the curves leave out one or more points at or between the minima, from where the energy or slope breaks from their trend, so barriers beyond that are less sure.", "With no defect, this host traps two holes in HSE06 as an O–O bond, and this level is little deeper than that, if at all. "]}, "run_times": ["HSE06 relaxation and search for lower electronic states in our DFT code, 3 runs (144 atoms): 44 to 64 s each on one H100.", "HSE06 in our DFT code: both charges' relaxations, the points of both curves, and the searches for lower electronic states (144 atoms): 228 s on one H100.", "HSE06 relaxation of the perfect supercell, and band edges in the primitive cell, in our DFT code (144 atoms): 18 s on one H200.", "HSE06 electron–phonon couplings with the band edges in our DFT code (144 atoms): 151 s on one H100.", "DD-r²SCAN in our DFT code: both charges' relaxations, the points of both curves, and the searches for lower electronic states (144 atoms): 286 s on one H100.", "DD-r²SCAN relaxation of the perfect supercell, and band edges in the primitive cell, in our DFT code (144 atoms): 15 s on one H100.", "HISS in our DFT code: both charges' relaxations, the points of both curves, and the searches for lower electronic states (144 atoms): 324 s on one H100.", "HISS relaxation of the perfect supercell, and band edges in the primitive cell, in our DFT code (144 atoms): 29 s on one H100.", "r²SCAN in our DFT code: both charges' relaxations, the points of both curves, and the searches for lower electronic states (144 atoms): 865 s on 32 vCPUs (AMD EPYC).", "r²SCAN relaxation of the perfect supercell, and band edges in the primitive cell, in our DFT code (144 atoms): 21 s on 32 vCPUs (AMD EPYC 9755)."]}